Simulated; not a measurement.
{"material": "P4₂/nmc ZrO₂(001), distorted by relaxation, on Fm-3m TaN(100)", "what": "A dielectric film's permittivity, and the inverse capacitance of its ideal interface, calculated in r²SCAN+rVV10", "check_against_measurements": "The interface capacitance from this method failed its check against measurements, so it is only an ideal, abrupt interface's and shouldn't be taken for a real device's. On six measured capacitors it did worse than guessing, being about 60 m²/F too low for two of amorphous Al₂O₃, for which sapphire stood in, and from 7 too low to 9 too high for the others. The permittivities were far better than guessing, but also missed the bars that were set beforehand: the static one through a few crystals with soft modes, and the electronic one narrowly.", "cell": {"method": "Both lattices are from r²SCAN+rVV10 in VASP, and the electrode is strained to fit the film. This is the pair's smallest fit, whose faces needn't be those that would grow. The learned potential PET-MAD, with D3's dispersion, relaxed 32 placings and chose the endings and how the two lie. r²SCAN+rVV10 in our DFT code then relaxed the stack to 0.01 eV/Å, within any symmetry that it nearly had, and with the electrode's last 3 Å held where that potential left it. The DFT runs have no spin. It wasn't searched for unstable modes, and nothing tests whether the two would react.", "film": {"bulk_lattice_lengths_A": [3.596, 3.596, 5.201], "atoms": 108, "thickness_between_outer_atoms_A": 23.0, "plane_at_the_interface_before_relaxing": "4 O"}, "electrode": {"bulk_lattice_lengths_A": [4.389, 4.389, 4.389], "atoms": 50, "thickness_between_outer_atoms_A": 9.1, "plane_at_the_interface_before_relaxing": "5 Ta and 5 N", "strain_in_the_plane": "+3.6% and +3.6%"}, "shortest_distance_across": "1.98 Å, from the electrode's Ta to the film's O"}, "warnings": ["Some of these results are doubtful; see the notes after them."], "definitions": "The permittivity is along the film's normal. For a film of thickness t, 1/C per area is t/(ε ε₀) plus this one interface's inverse capacitance, and a capacitor's other interface adds its own. t counts from where the film would begin if all its atoms had the density of its middle, and each Å by which that plane is moved into the film adds 11.29/ε m²/F. A negative value only means that the film acts thinner than t. The added oxide thickness is the same quantity in Å of SiO₂. The electrode's imperfect screening is included. A small part of that, the Fermi level's rise within its bands, was worked out from its levels outside the program. Here t counts from 1.12 Å above the electrode's highest atom. Our DFT code's own output counts t from the input's dielectric_boundary, midway between the two sides, and lacks that small part, so it prints another value.", "with_relaxed_ions": {"method": "r²SCAN+rVV10, on 4×4 k-points with 0.15 eV of Gaussian smearing. A charged sheet over the film draws in 3×10¹² electrons per cm², and the values come from a straight line through the potential's change in the film. The ions relax in its field, at 0 K, with the film free along its normal and in shear but clamped in its plane. Constant forces cancel those that the first relaxation left.", "program": "Our DFT code (PAW, 500 eV)", "known_error": "The permittivity was a median of 4% from measurements at room temperature, on 39 crystals, but four of the five measured above 30 came out 18 to 110% too high. The inverse capacitance failed its check, and in trials on about 40 stacks a thicker film, a tighter relaxation or an electrode's finer k-mesh moved it by up to 0.8 m²/F, but for one that then fell into another structure.", "warnings": ["Some of these results are doubtful; see the notes after them."], "why_null": "The film is too thin or uneven for one permittivity, which varies by 6% in its middle.", "errors_from_the_lines_bend_and_any_leak_alone": {"permittivity": 1.0, "inverse_capacitance_m2_per_F": 0.4}, "static_permittivity": null, "inverse_interface_capacitance_m2_per_F": 0.1, "added_oxide_thickness_A": 0.1, "notes_on_the_results": {"warnings": ["The gate stack's results may be inaccurate because the permittivity varies by 5.6% near the middle of the film. Use a thicker film of one material."]}}, "with_frozen_ions": {"method": "r²SCAN+rVV10, on 4×4 k-points with 0.15 eV of Gaussian smearing. A charged sheet over the film draws in 3×10¹² electrons per cm², and the values come from a straight line through the potential's change in the film. The ions are frozen.", "program": "Our DFT code (PAW, 500 eV)", "known_error": "The permittivity was 5% too high on average, against 36 measured crystals. This inverse capacitance wasn't compared with measurements. A k-mesh twice as fine moved it by up to 0.3 m²/F on ten electrodes. VASP repeated it within 0.5 on five of the six stacks that had a value in both codes.", "warnings": ["Some of these results are doubtful; see the notes after them."], "errors_from_the_lines_bend_and_any_leak_alone": {"permittivity": 0.07, "inverse_capacitance_m2_per_F": 0.4}, "electronic_permittivity": 4.87, "inverse_interface_capacitance_m2_per_F": -0.2, "added_oxide_thickness_A": -0.1, "notes_on_the_results": {"warnings": ["The gate stack's results may be inaccurate because the permittivity varies by 1.4% near the middle of the film. Use a thicker film of one material."]}}, "bulk_crystal": {"method": "The dielectric response of the film's bulk crystal in r²SCAN+rVV10, along the film's normal, at 0 K and in a fixed cell", "program": "our DFT code", "known_error": "Against measurements, the electronic value was 5% too high on average (41 crystals). The static one was a median of 5% off (43), but up to 60% too high where a mode is soft, and over three times too high in rutile.", "warnings": ["Some of these results are doubtful; see the notes after them."], "pressure_at_this_lattice_GPa": -0.3, "static_permittivity": 18.1, "electronic_permittivity": 4.73, "notes_on_the_results": {"warnings": ["The static dielectric tensor may be off by 0.1% because a polar mode is soft. Rerun with .accuracy('high') and without any SCF tolerance, then compare the two tensors."]}}, "structure": {"about": "As relaxed above. The first 108 atoms are the film's.", "cell_in_the_plane_A": [[7.192, 0.0], [0.0, 7.192]], "symbols": "O Zr O O Zr O O Zr O O Zr O O Zr O O Zr O O Zr O O Zr O O Zr O O Zr O O Zr O O Zr O O Zr O O Zr O O Zr O O Zr O O Zr O O Zr O O Zr O O Zr O O Zr O O Zr O O Zr O O Zr O O Zr O O Zr O O Zr O O Zr O O Zr O O Zr O O Zr O O Zr O O Zr O O Zr O O Zr O O Zr O Ta N Ta N Ta N Ta N Ta N Ta N Ta N Ta N Ta N Ta N Ta N Ta N Ta N Ta N Ta N Ta N Ta N Ta N Ta N Ta N Ta N Ta N Ta N Ta N Ta N", "positions_A": "1.12 -0.31 39.64; 1.15 1.46 38.72; 6.48 1.58 37.97; 1.19 0.22 36.91; 6.44 0.18 36.18; 6.48 1.98 35.25; 1.46 0.33 34.24; 1.59 2.10 33.27; -0.36 2.46 32.60; 1.43 0.75 31.53; -0.31 0.18 30.62; -0.83 2.15 30.01; 0.95 0.36 28.86; 1.59 2.08 27.98; -0.40 2.63 27.40; 1.39 0.84 26.21; -0.32 0.16 25.34; -0.86 2.17 24.75; 0.91 0.36 23.58; 1.56 2.08 22.70; 6.75 2.64 22.04; 1.33 0.88 20.93; 6.81 7.45 19.99; 6.36 2.25 19.11; 1.01 0.46 18.28; 0.48 2.35 17.43; 6.12 0.57 16.78; 1.11 3.23 39.73; 1.04 5.01 38.82; 6.52 5.52 37.73; 1.01 3.64 37.10; 6.52 3.91 35.95; 6.79 5.71 34.95; 1.25 3.75 34.53; 1.50 5.56 33.55; -0.15 5.76 32.26; 1.63 3.93 31.93; -0.20 3.86 30.91; -0.38 5.51 29.59; 1.41 3.70 29.32; 1.49 5.56 28.28; -0.14 5.75 26.93; 1.66 3.96 26.70; -0.20 3.88 25.65; -0.39 5.50 24.29; 1.39 3.70 24.07; 1.48 5.56 23.02; -0.14 5.75 21.64; 1.67 3.97 21.46; -0.16 3.94 20.38; 6.83 5.61 19.02; 1.36 3.68 18.84; 1.67 5.80 17.88; 0.35 4.70 16.75; 4.55 0.29 39.66; 4.72 2.13 38.74; 2.94 1.92 37.71; 4.61 -0.12 37.03; 2.94 0.32 35.92; 3.19 2.13 34.94; 4.86 0.17 34.50; 5.09 1.99 33.54; 3.44 2.16 32.26; 5.23 0.34 31.92; 3.39 0.26 30.92; 3.21 1.91 29.60; 5.01 0.11 29.31; 5.08 1.96 28.28; 3.45 2.16 26.95; 5.26 0.37 26.69; 3.39 0.28 25.65; 3.21 1.91 24.32; 5.00 0.10 24.07; 5.07 1.97 23.03; 3.42 2.15 21.74; 5.29 7.61 21.44; 3.40 7.51 20.44; 3.35 1.95 19.23; 4.85 7.19 18.87; 4.42 1.81 17.50; 2.45 2.10 16.71; 4.90 3.89 39.66; 4.68 5.72 38.73; 2.87 5.17 38.01; 4.78 3.60 36.97; 2.85 3.77 36.21; 2.87 5.56 35.27; 5.03 3.95 34.28; 5.19 5.71 33.26; 3.24 6.04 32.61; 5.03 4.33 31.54; 3.29 3.78 30.63; 2.76 5.74 30.02; 4.55 3.96 28.87; 5.19 5.68 27.98; 3.20 6.23 27.41; 4.99 4.43 26.21; 3.27 3.77 25.34; 2.70 5.76 24.79; 4.52 3.98 23.57; 5.20 5.68 22.69; 3.21 6.25 22.19; 5.00 4.44 20.88; 3.27 3.77 20.08; 2.64 5.77 19.62; 4.30 4.04 18.16; 5.34 5.60 17.41; 3.40 6.38 16.83; 3.54 6.35 6.33; 2.82 4.19 6.00; 2.82 4.21 8.23; 3.54 6.37 8.40; 3.24 6.25 10.51; 2.91 4.10 10.47; 2.81 4.39 12.66; 3.69 6.50 12.59; 3.41 6.23 14.74; 2.74 4.23 14.82; 4.98 3.47 6.33; 4.26 1.32 6.00; 4.26 1.33 8.23; 4.98 3.50 8.40; 4.99 3.25 10.52; 4.18 1.11 10.42; 4.45 1.44 12.60; 4.88 3.67 12.62; 5.33 3.28 14.77; 4.26 1.31 14.79; 0.66 4.91 6.33; 7.14 2.75 6.00; 7.14 2.77 8.23; 0.66 4.93 8.40; 0.72 5.05 10.53; 0.03 2.84 10.52; 7.03 2.69 12.74; 0.59 4.78 12.60; 0.52 4.97 14.74; 0.11 2.59 14.99; 2.10 2.03 6.33; 1.38 7.07 6.00; 1.38 7.08 8.23; 2.10 2.06 8.40; 2.29 2.04 10.57; 1.28 7.28 10.46; 1.47 6.85 12.63; 2.13 2.05 12.65; 2.20 2.27 14.76; 1.33 7.01 14.83; 6.42 0.59 6.33; 5.70 5.63 6.00; 5.70 5.64 8.23; 6.42 0.62 8.40; 6.27 0.75 10.56; 5.77 5.68 10.54; 5.71 5.66 12.85; 6.59 0.52 12.63; 6.39 0.38 14.81; 5.46 5.45 15.15"}, "notes_on_the_results": {"warnings": ["In the film's middle, bonds have changed by 0.30 Å rms and the spacing by +1.5%. So it is no longer quite the named crystal."]}, "run_times": ["structure search with the learned potential PET-MAD and D3 (158 atoms): 542 s on 16 vCPUs (AMD EPYC).", "r²SCAN+rVV10 relaxation of the stack in our DFT code (158 atoms): 1,338 s on 32 vCPUs (AMD EPYC).", "r²SCAN+rVV10 gating of the stack with frozen ions in our DFT code (158 atoms): 704 s on 32 vCPUs (AMD EPYC).", "r²SCAN+rVV10 gating of the stack with relaxed ions in our DFT code (158 atoms): 2,291 s on 60 vCPUs (Intel Xeon).", "r²SCAN+rVV10 dielectric response of the bulk crystal in our DFT code (6 atoms): 16 s on 16 vCPUs (AMD EPYC)."]}